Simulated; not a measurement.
{"formula": "PbHgF4", "space_group": "I4/mcm", "property": "spin–orbit splittings at the band edges", "method": {"name": "r²SCAN with spin–orbit coupling", "program": "dft", "known_error": "In our tests on 11 semiconductors with no atom heavier than tellurium, r²SCAN's split-off energies were typically 5% under the measured ones (in Carrier and Wei, arXiv:cond-mat/0403409), while its gaps are usually too narrow, and its spin splittings have had only one test against measurement (Sakano et al., arXiv:1205.3005)."}, "notes": ["The bands, and so the gap, were made self-consistent with spin–orbit coupling, with no atom moved.", "The crystal has an inversion, which with time reversal keeps every level twofold, so no band's spins are split.", "Coordinates of k are in the reciprocal axes of the conventional cell.", "The remaining notes are on the crystal's structure and ground state.", "Without spin–orbit coupling, the gap in r²SCAN of a halide of Tl or Pb is typically about 10% too narrow."], "structure": {"cell": {"a": 5.745, "c": 11.531}, "sites": [["Pb", "4a", 0, 0, 0.25], ["Hg", "4d", 0, 0.5, 0], ["F", "16l", 0.2264, 0.7264, 0.1202]], "relaxed_in": "r²SCAN", "starting_structure": "a calculated one, made by putting other elements into a structure from the Materials Project or the Crystallography Open Database and relaxing it with the learned potential PET-OMat"}, "values": {"r²SCAN_gap_without_the_coupling_eV": 2.39, "r²SCAN_gap_with_the_coupling_eV": 2.33, "valence_top_at": "zone-boundary point k = (0.5, 0.5, 0)", "conduction_bottom_at": "zone-boundary point k = (0, 0, 1)", "valence_spin_splitting_meV": 0, "valence_spin_splitting_coefficient_α_eV_Å": 0, "conduction_spin_splitting_meV": 0, "conduction_spin_splitting_coefficient_α_eV_Å": 0}, "ground_state": {"method": "r²SCAN", "program": "dft", "energy_above_hull_meV_per_atom": 2, "magnetic_order": "none"}, "notes_on_the_results": {"notes": ["Without the coupling, neither edge is a threefold level that lies clear of the other bands, so no split-off energy is given."]}, "run_times": {"this_property": ["r²SCAN+SOC single point with band energies (12 atoms, 75 k-points, with a search for the band edges over many further k-points): 6 s on 16 vCPUs (AMD EPYC)."]}}